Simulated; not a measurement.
{"formula": "Sc4AsP2", "space_group": "Cmcm", "property": "relaxed structure and formation energy", "method": {"name": "r²SCAN", "program": "dft", "known_error": "On compounds other than oxides and halides in our tests, it missed measured formation enthalpies by 0.06 eV per atom and volumes by 1.6% on average. Its competing phases and elements may have used any of our builds. Put on one zero, their energies agreed within 0.13 meV per atom in nine of ten, but about one magnetic run in fifty ended in another state."}, "notes": ["A learned potential took the relaxation's first steps, and DFT finished it. No distortion of lower symmetry was looked for, except any that an order of spins or orbitals brings, so the crystal may be unstable against one.", "The hull is built from a list of measured and predicted phases of these elements, in the same method. Most of those were relaxed by a learned potential and then loosely by DFT, which in a few left the potential's cell as it was.", "In our tests the cohesive energies of 22 transition metals missed by 0.4 eV per atom on average, and a compound carries its elements' errors in proportion.", "The states at the Fermi level are averaged over about 0.1 eV.", "A label such as Sc1 counts that element's sites, in the structure's order.", "The formation energy is relative to hcp Sc (ferromagnetic in r²SCAN, unlike the real metal; the moments lower that metal by about 40 meV per Sc atom), black As (not its usual form) and black P (measured enthalpies usually start from red P or else from white P, which lies higher).", "Our list of phases has no other structure of this formula, so none was compared."], "caution": "Some of these results are doubtful; see the notes after them.", "structure": {"cell": {"a": 3.754, "b": 12.257, "c": 12.266}, "sites": [["Sc", "4a", 0, 0, 0], ["Sc", "4c", 0, 0.4537, 0.25], ["Sc", "8f", 0, 0.2687, 0.6203], ["As", "4c", 0, 0.11, 0.25], ["P", "8f", 0, 0.3658, 0.063]], "relaxed_in": "r²SCAN", "before_relaxation": {"source": "a calculated one from the Alexandria database", "space_group": "Cmcm", "cell": {"a": 3.756, "b": 12.209, "c": 12.313}, "sites": [["Sc", "4a", 0, 0, 0], ["Sc", "4c", 0, 0.4521, 0.25], ["Sc", "8f", 0, 0.269, 0.6202], ["As", "4c", 0, 0.1107, 0.25], ["P", "8f", 0, 0.3656, 0.0625]]}}, "values": {"formation_energy_eV_per_atom": -1.444, "energy_above_hull_meV_per_atom": 29, "cohesive_energy_eV_per_atom": 5.12, "band_gap_eV": 0.0, "states_at_fermi_level_per_eV_per_atom": 0.47, "unenhanced_sommerfeld_coefficient_mJ_per_K2_per_mol_of_atoms": 1.12, "density_g_per_cm3": 3.73, "volume_Å3_per_atom": 20.16, "magnetic_order": "antiferromagnetic", "kind_of_order_is_decided_in_this_method": true, "net_moment_μB_per_formula_unit": 0.0, "dimensions_of_bonding": 3, "is_polar": false, "nearest_neighbours_Å": {"Sc–P": 2.53, "Sc–As": 2.68}, "neighbours": {"Sc1": "4 P at 2.61 Å, 2 As at 3.35 Å and 12 Sc at 3.61 to 3.75 Å [ScP₄As₂ octahedron, uneven bonds]", "Sc2": "2 P at 2.53 Å, 2 As at 2.68 Å and 12 Sc at 3.64 to 3.76 Å", "Sc3": "3 P (1 at 2.54 and 2 at 2.60 Å), 2 As at 2.87 Å and 11 Sc at 3.18 to 3.76 Å", "As": "8 Sc (2 at 2.68, 4 at 2.87 and 2 at 3.35 Å)", "P": "6 Sc at 2.53 to 2.61 Å"}, "lowest_mixture_of_other_formulas": [{"formula": "Sc3P2", "space_group": "Pnma", "share_of_atoms": 0.714, "formation_energy_eV_per_atom": -1.425, "structure_is_from": "the Materials Project"}, {"formula": "ScAs", "space_group": "Fm-3m", "share_of_atoms": 0.286, "formation_energy_eV_per_atom": -1.593, "structure_is_from": "the Materials Project"}], "energy_above_that_mixture_meV_per_atom": 29}, "notes_on_the_results": {"notes": ["Through its 2 As and 4 P, Sc1 shares edges with 12 Sc, and corners with 10 Sc (Sc–P/As–Sc 133 to 178°). Through its 2 As and 2 P, Sc2 shares edges with 6 Sc, and corners with 12 Sc (Sc–P/As–Sc 89 to 177°). Through its 2 As and 3 P, Sc3 shares edges with 9 Sc, and corners with 11 Sc (Sc–P/As–Sc 91 to 178°).", "Only some starts reach its moments, and DFT often gives such a metal moments that the real one lacks, so this one's may not be real."]}, "run_times": {"relaxation_and_ground_state": ["The learned potential PET-MAD, first guess at the structure, which DFT may not use (14 atoms): 14 s on 4 vCPUs (AMD EPYC).", "r²SCAN single point, 2 runs (14 atoms): 17 s (180 k-points, light settings) and 27 s (40 k-points, spin-polarised) on 4 vCPUs (AMD EPYC).", "r²SCAN single point, 11 runs: from 11 s (14 atoms, 324 k-points) to 62 s (14 atoms, 180 k-points, spin-polarised, light settings) on 16 vCPUs (AMD EPYC), summing to 4.6 min.", "r²SCAN relaxation, 2 runs (14 atoms, 180 k-points): 15 s (5 steps) and 32 s (spin-polarised, 4 steps) on 16 vCPUs (AMD EPYC).", "r²SCAN single point with band energies (28 atoms, 162 k-points, bands at 94 k-points, spin-polarised): 90 s on 16 vCPUs (AMD EPYC).", "Together these used 1.9 vCPU-hours."]}}